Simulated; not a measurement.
{"formula": "BaAgBiSe3", "space_group": "P2_1/m", "property": "electric field gradients and quadrupole couplings", "method": {"name": "r²SCAN+rVV10", "program": "dft", "known_error": "In our tests on 74 crystals, 83 quadrupole couplings of various elements lay typically 10% from the measured ones, and within 25% four times in five, though small ones can be far off."}, "notes": ["The gradients are for atoms at rest. Vzz is the tensor's principal value of largest size. A coupling is the size of eQVzz/h, for the isotope's tabulated quadrupole moment Q (Stone, IAEA, INDC(NDS)-0833, 2021, and for Bi arXiv:2503.19488). A site's number counts its element's sites in the structure's order. The gradients are calculated with harder PAW data than usual, which can change the gradients at elements other than Bi by about a tenth.", "Spin–orbit coupling is left out, which can move the gradients at and beside Bi. In our tests it moved some heavy elements' by next to nothing, and Bi's in Bi₂Se₃ by over half.", "The remaining notes are on the crystal's structure and ground state.", "r²SCAN+rVV10 puts Cu's and Ag's filled d levels too high, so such a compound's gap is typically 0.6 to 1.1 eV too narrow, and can close.", "With spin–orbit coupling a gap in r²SCAN+rVV10 is usually too narrow, so it needn't be nearer the real one than the gap without."], "caution": "Some of these results are doubtful; see the notes after them.", "structure": {"cell": {"a": 8.703, "b": 4.304, "c": 9.486, "beta": 105.05}, "sites": [["Ag", "2e", 0.0828, 0.25, 0.0867], ["Ba", "2e", 0.2004, 0.25, 0.7516], ["Bi", "2e", 0.6769, 0.25, 0.6541], ["Se", "2e", 0.1002, 0.25, 0.3778], ["Se", "2e", 0.5547, 0.25, 0.3395], ["Se", "2e", 0.7536, 0.25, 0.9782]], "relaxed_in": "r²SCAN+rVV10", "starting_structure": "a calculated one from the Alexandria database"}, "values": {"sites": {"Ag": {"Vzz_1e21_V_per_m2": 2.55, "asymmetry": 0.08}, "Ba": {"Vzz_1e21_V_per_m2": 4.17, "asymmetry": 0.46, "isotope": "137Ba", "quadrupole_coupling_size_MHz": 23.8, "highest_NQR_line_MHz": 12.3}, "Bi": {"Vzz_1e21_V_per_m2": -10.8, "asymmetry": 0.1, "Vzz_axis": "towards a neighbouring Se", "isotope": "209Bi", "quadrupole_coupling_size_MHz": 110, "highest_NQR_line_MHz": 18.4}, "Se1": {"Vzz_1e21_V_per_m2": -9.6, "asymmetry": 0.05}, "Se2": {"Vzz_1e21_V_per_m2": -2.1, "asymmetry": 0.63}, "Se3": {"Vzz_1e21_V_per_m2": 7.15, "asymmetry": 0.81}}}, "ground_state": {"method": "r²SCAN+rVV10", "program": "dft", "energy_above_hull_meV_per_atom": 8, "magnetic_order": "none"}, "notes_on_the_results": {"notes": ["By Löwdin's projections, Bi's p orbital along the axis of Vzz holds 0.77 electrons, and the two across it 0.74 each on average. These counts move charge from anions to cations, so they compare only between sites with like neighbours, and to about 0.03 electron. In our tests an imbalance of under 0.2 electron followed the gradient poorly.", "Where the asymmetry is near 1, Vzz's sign and axis say little."]}, "run_times": {"this_property": ["r²SCAN+rVV10 single point with electric field gradients (12 atoms, 120 k-points, 800 eV cutoff): 47 s on 16 vCPUs (AMD EPYC).", "r²SCAN+rVV10 single point (12 atoms, 120 k-points): 22 s on 16 vCPUs (AMD EPYC).", "Together these used 18 vCPU-minutes."]}}